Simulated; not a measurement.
{"subject": "A step of wet etching: the Ge–N bond of Ge(OH)₃–NH₂, attacked in water by H₃PO₄, with 3 further water molecules", "context": "The cluster is a free molecule that stands for one site of the oxidised surface of a nitride of Ge, with no lattice to hold it. The etchant is met in hot phosphoric acid. Clusters and etchants are crossed systematically, so this needn't be a workable etch, and one step's rate isn't a film's etch rate.", "cluster_smiles": "[OH][Ge:1]([OH])([OH])[NH2:2]", "etchant_smiles": "[OH:3]P(O)(O)=O", "numbered_atoms": "1 is the centre, 2 leaves it, and 3 or an atom like it attacks. Protons on N, O, S and halogens are free to move, so the names are of the starting forms.", "total_charge": 0, "method": {"search": "A learned potential (OrbMol-v2), with a correction for the solvent that we fitted to DFT, searched at random for the complexes, intermediates and saddles, with protons passing directly or by way of the other molecules. It kept only paths on which the named etchant breaks the named bond, though a water may bind the centre too, and which leave the cluster's other bonds whole. So an attack by another of the molecules, on another bond or on a capping group may be faster. Most of that search ran on a quicker network that we taught to copy the potential, which then refined the lowest. All structures are closed shells, so no path by way of radicals, or of the solid's own electrons and holes, was searched.", "structures_and_vibrations": "B3LYP-D4 in PySCF, in a C-PCM continuum of water with SMD's radii (but at least 2 Å for metals), then converged the lowest candidates, followed each saddle downhill to both its ends by relaxations in short steps, and gave the vibrations, by differences of its forces. Its basis is def2-SVP on H to F, and def2-TZVP on heavier atoms without the main groups' f functions, with diffuse functions on N, chalcogens and halogens. Every structure, vibration and energy here is from DFT or beyond. ", "energies": "Final energies are single points by PySCF, in the def2-TZVPD basis with density fitting, in SMD's continuum of water at 25 °C, with SMD18's radii for Br and I and at least 2 Å for each metal. Elements past Kr have def2's scalar-relativistic core potentials, and there is no other relativity, no spin–orbit coupling and no counterpoise correction. The second continuum is C-PCM, with 1.2 times the van der Waals radii (1.32 Å for H, and at least 2.4 Å for metals) and no surface tensions. The values in a vacuum are on the same structures. There most ions with two or more negative charges don't bind their last electrons, which only the basis holds in. CCSD(T) is a composite estimate of its basis limit in a vacuum, with ωB97M-V's solvation energy added: Hartree–Fock in quadruple zeta, MP2's correlation extrapolated from triple and quadruple zeta (both by PySCF), and Psi4's DLPNO-CCSD(T) less its local MP2 in triple zeta, with its normal cut-offs, but for a tight one on pairs and looser ones on triples. The bases are jun-cc-pV(n+d)Z for H, B to F and Al to Cl, cc-pwCVnZ for the d block, and aug-cc-pwCVnZ less its highest diffuse shell for the heavier p block, with core potentials from Cu on. The d block's outer cores and the heavier p block's d shells are correlated, and other cores are frozen. On 14 small reactions of ours, the local approximation was 0.014 eV (0.6% of their mean size) from canonical CCSD(T) on average, and at most 0.04 eV (3%), and bound every complex a little too weakly.", "charges_and_bond_orders": "Charges, Wiberg's bond orders (both in intrinsic atomic orbitals) and frontier levels are ωB97M-V's in SMD. Atoms are numbered by their lines in that point's own structure, and angles are in degrees.", "free_energies": "A free energy adds to each method's energy the zero-point and thermal terms of a rigid rotor and harmonic oscillator, with Grimme's free-rotor entropy for soft modes, at 1 mol/L. Each state is the lowest arrangement that was found for it, with no symmetry number or entropy of conformers, so values are for one bond. Changes of conformer and of hydrogen bonds, the moves of protons away from an intermediate's centre or within the reactants' and products' complexes, and a metal's uptake of water are all taken to be fast.", "barriers_and_rates": "The barrier is the largest rise in free energy along the path, from the separate reactants, their complex, or any intermediate that is reached before that rise's top. B3LYP-D4, with estimated thermal terms, judges which minima off the path are so reached. But where such a minimum seemed deep enough to raise the barrier, and its way in lay within about 30 kJ/mol of that top, ωB97M-V at 25 °C settles it for all methods. Every method's barrier is along the path that is lowest by ωB97M-V, which needn't be its own lowest. Rates are Eyring's, with no tunnelling or recrossing. The continuum is that of pure water at 25 °C at every temperature, which is a rough stand-in for a hot or concentrated bath, and its own entropy is counted in the energy. Bringing molecules together costs a gas's entropy here, so a barrier from the separate reactants probably grows too fast with temperature, by roughly 15 kJ/mol in 100 K, and these rates give no reliable activation energy."}, "known_errors": "These calculations missed their check against measurements, in every method. On 31 measured rates of molecules in water, ωB97M-V's barriers are 13 kJ/mol (17%) off on average, which is over a hundredfold in rate. It orders 49 of 53 clearly different pairs of molecules' rates rightly, but its differences are about as far off as the measured ones are large. Against 19 etch rates of Si, Ge and their compounds, each taken as one site's barrier, it's 27 kJ/mol (30%) off, and orders only 16 of 21 clear pairs rightly, so it doesn't predict selectivities. Its 22 activation energies are 30 kJ/mol (51%) too low on average. No molecule tested an oxidation, fluoride's attack on Si, or any bond of Si or Ge but Si–O, and nothing tested HfO₂, ZrO₂, a low-k film or any III–V compound but AlN. In our own tests, three new searches in place of the one, with an earlier and less thorough way of following them up, moved 102 barriers by 4 kJ/mol (6%) on average, 13 of them by over 10, and by at most 26. Converging and vibrating the structures again in a triple-zeta basis on every atom moved 21 smaller cases' barriers by 1.2 kJ/mol (1.4%) on average, and by at most 4. The forces leave out the grid's response. Adding it, on a finer grid, moved 34 structures' free energies by 0.3 kJ/mol on average (0.4% of a typical barrier), and by at most 3.", "separate_reactants": {"about": "The zero of every level is the cluster alone at 1 mol/L, and the etchant together with its waters at 1 mol/L, each in the continuum.", "cluster": {"centre": "Ge2", "centre's_charge": 1.74, "centre's_neighbours": [{"atoms": "Ge2–N1", "group": "NH₂, which leaves", "length_ang": 1.811, "bond_order": 0.89, "charge": -0.99, "hydrogen_bonds_accepted": 0}, {"atoms": "Ge2–O3", "group": "OH", "length_ang": 1.789, "bond_order": 0.74, "charge": -0.89, "hydrogen_bonds_accepted": 0, "angle_from_the_leaving_atom": 114}, {"atoms": "Ge2–O4", "group": "OH", "length_ang": 1.787, "bond_order": 0.76, "charge": -0.88, "hydrogen_bonds_accepted": 0, "angle_from_the_leaving_atom": 105}, {"atoms": "Ge2–O5", "group": "OH", "length_ang": 1.788, "bond_order": 0.75, "charge": -0.88, "hydrogen_bonds_accepted": 0, "angle_from_the_leaving_atom": 112}], "highest_filled_eV": -10.441, "lowest_empty_eV": 0.581}, "etchant_with_its_waters": {"molecules": "H₃PO₄ + 3 H₂O", "highest_filled_eV": -11.023, "imaginary_modes_counted_as_real_per_cm": ["14i"]}}, "mechanism": "associative: the centre takes a new group, and the bond breaks afterwards", "lowest_path_found": [{"point": "the reactants' complex", "molecules": "GeH₆NO₃⁺ + H₂PO₄⁻ + 3 H₂O", "free_energy_at_25_C_kJ_per_mol": {"ωB97M-V": -2.1, "PBE0-D3(BJ)": -14.7, "r²SCAN-D4": -14.7, "LC-ωPBE-D3(BJ)": -5.4, "ωB97M-V in C-PCM": 1.5}, "energy_without_thermal_terms_by_ωB97M-V_kJ_per_mol": -77.4, "centre": "Ge2", "centre's_charge": 1.78, "centre's_neighbours": [{"atoms": "Ge2–N5", "group": "NH₃, which leaves", "length_ang": 1.931, "bond_order": 0.59, "charge": -0.77, "hydrogen_bonds_accepted": 0}, {"atoms": "Ge2–O1", "group": "OH", "length_ang": 1.761, "bond_order": 0.82, "charge": -0.85, "hydrogen_bonds_accepted": 0, "angle_from_the_leaving_atom": 109}, {"atoms": "Ge2–O3", "group": "OH", "length_ang": 1.751, "bond_order": 0.85, "charge": -0.88, "hydrogen_bonds_accepted": 0, "angle_from_the_leaving_atom": 107}, {"atoms": "Ge2–O4", "group": "OH", "length_ang": 1.761, "bond_order": 0.81, "charge": -0.86, "hydrogen_bonds_accepted": 1, "angle_from_the_leaving_atom": 107}]}, {"point": "saddle 1", "what": "Between the two ends of its descents, Ge2–O9 forms.", "unstable_mode_per_cm": "59i", "that_mode_mostly_changes": ["Ge2–O9"], "free_energy_at_25_C_kJ_per_mol": {"ωB97M-V": 5.0, "PBE0-D3(BJ)": -0.5, "r²SCAN-D4": -8.9, "LC-ωPBE-D3(BJ)": 6.0, "ωB97M-V in C-PCM": 6.2}, "energy_without_thermal_terms_by_ωB97M-V_kJ_per_mol": -74.8, "centre": "Ge2", "centre's_charge": 1.75, "centre's_neighbours": [{"atoms": "Ge2–N5", "group": "NH₃, which leaves", "length_ang": 1.94, "bond_order": 0.6, "charge": -0.74, "hydrogen_bonds_accepted": 0}, {"atoms": "Ge2–O1", "group": "OH", "length_ang": 1.756, "bond_order": 0.84, "charge": -0.87, "hydrogen_bonds_accepted": 0, "angle_from_the_leaving_atom": 103}, {"atoms": "Ge2–O3", "group": "OH", "length_ang": 1.765, "bond_order": 0.81, "charge": -0.88, "hydrogen_bonds_accepted": 0, "angle_from_the_leaving_atom": 100}, {"atoms": "Ge2–O4", "group": "OH", "length_ang": 1.764, "bond_order": 0.81, "charge": -0.86, "hydrogen_bonds_accepted": 1, "angle_from_the_leaving_atom": 102}, {"atoms": "Ge2–O9", "group": "O(P)", "length_ang": 2.948, "bond_order": 0.06, "charge": -1.08, "hydrogen_bonds_accepted": 1, "angle_from_the_leaving_atom": 163}]}, {"point": "intermediate 1", "what": "an adduct", "molecules": "GeH₈PNO₇ + 3 H₂O", "free_energy_at_25_C_kJ_per_mol": {"ωB97M-V": -38.5, "PBE0-D3(BJ)": -40.6, "r²SCAN-D4": -51.0, "LC-ωPBE-D3(BJ)": -38.1, "ωB97M-V in C-PCM": -43.8}, "energy_without_thermal_terms_by_ωB97M-V_kJ_per_mol": -115.7, "centre": "Ge2", "centre's_charge": 1.72, "centre's_neighbours": [{"atoms": "Ge2–N5", "group": "NH₃, which leaves", "length_ang": 2.048, "bond_order": 0.47, "charge": -0.75, "hydrogen_bonds_accepted": 0}, {"atoms": "Ge2–O1", "group": "OH", "length_ang": 1.784, "bond_order": 0.78, "charge": -0.89, "hydrogen_bonds_accepted": 0, "angle_from_the_leaving_atom": 88}, {"atoms": "Ge2–O3", "group": "OH", "length_ang": 1.794, "bond_order": 0.74, "charge": -0.88, "hydrogen_bonds_accepted": 0, "angle_from_the_leaving_atom": 87}, {"atoms": "Ge2–O4", "group": "OH", "length_ang": 1.806, "bond_order": 0.7, "charge": -0.84, "hydrogen_bonds_accepted": 1, "angle_from_the_leaving_atom": 93}, {"atoms": "Ge2–O9", "group": "O(P)", "length_ang": 1.944, "bond_order": 0.48, "charge": -0.95, "hydrogen_bonds_accepted": 1, "angle_from_the_leaving_atom": 177}]}, {"point": "saddle 2", "what": "Between the two ends of its descents, Ge2–N5 breaks.", "unstable_mode_per_cm": "143i", "that_mode_mostly_changes": ["Ge2–N5"], "free_energy_at_25_C_kJ_per_mol": {"ωB97M-V": 3.4, "PBE0-D3(BJ)": 1.2, "r²SCAN-D4": -5.3, "LC-ωPBE-D3(BJ)": 7.4, "ωB97M-V in C-PCM": -6.5}, "energy_without_thermal_terms_by_ωB97M-V_kJ_per_mol": -63.8, "centre": "Ge2", "centre's_charge": 1.78, "centre's_neighbours": [{"atoms": "Ge2–N5", "group": "NH₃, which leaves", "length_ang": 3.002, "bond_order": 0.07, "charge": -0.86, "hydrogen_bonds_accepted": 1}, {"atoms": "Ge2–O1", "group": "OH", "length_ang": 1.766, "bond_order": 0.8, "charge": -0.85, "hydrogen_bonds_accepted": 0, "angle_from_the_leaving_atom": 81}, {"atoms": "Ge2–O3", "group": "OH", "length_ang": 1.759, "bond_order": 0.81, "charge": -0.88, "hydrogen_bonds_accepted": 0, "angle_from_the_leaving_atom": 79}, {"atoms": "Ge2–O4", "group": "OH", "length_ang": 1.778, "bond_order": 0.75, "charge": -0.84, "hydrogen_bonds_accepted": 1, "angle_from_the_leaving_atom": 69}, {"atoms": "Ge2–O9", "group": "O(P)", "length_ang": 1.803, "bond_order": 0.66, "charge": -0.94, "hydrogen_bonds_accepted": 0, "angle_from_the_leaving_atom": 171}]}, {"point": "the products' complex", "molecules": "GeH₄PO₇⁻ + NH₄⁺ + 3 H₂O", "free_energy_at_25_C_kJ_per_mol": {"ωB97M-V": -41.7, "PBE0-D3(BJ)": -51.2, "r²SCAN-D4": -54.4, "LC-ωPBE-D3(BJ)": -43.9, "ωB97M-V in C-PCM": -46.2}, "energy_without_thermal_terms_by_ωB97M-V_kJ_per_mol": -117.0, "centre": "Ge2", "centre's_charge": 1.8, "centre's_neighbours": [{"atoms": "Ge2–N5", "group": "NH₄, which leaves", "length_ang": 4.119, "bond_order": 0, "charge": -0.62, "hydrogen_bonds_accepted": 0}, {"atoms": "Ge2–O1", "group": "OH", "length_ang": 1.769, "bond_order": 0.79, "charge": -0.87, "hydrogen_bonds_accepted": 0}, {"atoms": "Ge2–O3", "group": "OH", "length_ang": 1.758, "bond_order": 0.82, "charge": -0.89, "hydrogen_bonds_accepted": 0}, {"atoms": "Ge2–O4", "group": "OH", "length_ang": 1.764, "bond_order": 0.79, "charge": -0.86, "hydrogen_bonds_accepted": 1}, {"atoms": "Ge2–O10", "group": "O(P)", "length_ang": 1.793, "bond_order": 0.68, "charge": -0.95, "hydrogen_bonds_accepted": 0}]}], "barrier": {"at_25_C_kJ_per_mol": {"ωB97M-V": 41.9, "PBE0-D3(BJ)": 41.8, "r²SCAN-D4": 45.7, "LC-ωPBE-D3(BJ)": 45.5, "ωB97M-V in C-PCM": 37.3}, "range_over_the_methods_kJ_per_mol": 8.4, "that_range_as_percent_of_ωB97M-V's_barrier": 20, "by_ωB97M-V_it_runs": "from intermediate 1 to saddle 2", "its_parts_by_ωB97M-V_kJ_per_mol": {"energy_in_a_vacuum": -8.0, "the_continuum": 59.8, "zero_point_energy": -8.7, "thermal_enthalpy": 1.0, "minus_T_times_entropy": -2.3}, "the_same_rise_by_the_structures'_B3LYP-D4_kJ_per_mol": 39.3}, "rates": [{"celsius": 25, "barrier_by_ωB97M-V_kJ_per_mol": 41.9, "log10_of_the_rate_per_second_with_1_mol_per_L_of_etchant": {"ωB97M-V": 5.5, "PBE0-D3(BJ)": 5.5, "r²SCAN-D4": 4.8, "LC-ωPBE-D3(BJ)": 4.8, "ωB97M-V in C-PCM": 6.3}}, {"celsius": 80, "barrier_by_ωB97M-V_kJ_per_mol": 41.7, "log10_of_the_rate_per_second_with_1_mol_per_L_of_etchant": {"ωB97M-V": 6.7, "PBE0-D3(BJ)": 6.7, "r²SCAN-D4": 6.1, "LC-ωPBE-D3(BJ)": 6.2, "ωB97M-V in C-PCM": 7.4}}, {"celsius": 160, "barrier_by_ωB97M-V_kJ_per_mol": 41.5, "log10_of_the_rate_per_second_with_1_mol_per_L_of_etchant": {"ωB97M-V": 8.0, "PBE0-D3(BJ)": 8.0, "r²SCAN-D4": 7.5, "LC-ωPBE-D3(BJ)": 7.5, "ωB97M-V in C-PCM": 8.5}}], "other_minima": [{"point": "intermediate 2", "what": "an adduct", "molecules": "GeH₈PNO₇ + 3 H₂O", "free_energy_at_25_C_kJ_per_mol": {"ωB97M-V": -16.3, "PBE0-D3(BJ)": -18.0, "r²SCAN-D4": -28.3, "LC-ωPBE-D3(BJ)": -15.8, "ωB97M-V in C-PCM": -13.2}, "energy_without_thermal_terms_by_ωB97M-V_kJ_per_mol": -97.5, "centre": "Ge2", "centre's_charge": 1.73, "centre's_neighbours": [{"atoms": "Ge2–N5", "group": "NH₃, which leaves", "length_ang": 2.007, "bond_order": 0.51, "charge": -0.74, "hydrogen_bonds_accepted": 0}, {"atoms": "Ge2–O1", "group": "OH₂", "length_ang": 2.012, "bond_order": 0.43, "charge": -0.71, "hydrogen_bonds_accepted": 0, "angle_from_the_leaving_atom": 180}, {"atoms": "Ge2–O3", "group": "OH", "length_ang": 1.783, "bond_order": 0.77, "charge": -0.86, "hydrogen_bonds_accepted": 0, "angle_from_the_leaving_atom": 89}, {"atoms": "Ge2–O4", "group": "OH", "length_ang": 1.783, "bond_order": 0.77, "charge": -0.87, "hydrogen_bonds_accepted": 0, "angle_from_the_leaving_atom": 90}, {"atoms": "Ge2–O10", "group": "O(P)", "length_ang": 1.8, "bond_order": 0.66, "charge": -0.96, "hydrogen_bonds_accepted": 0, "angle_from_the_leaving_atom": 89}]}], "net_reaction": {"about": "That bond's reaction with the neutral reagent, between separate molecules in the continuum with no explicit water, each at 1 mol/L but for water, which is pure. Against eight measured equilibria, ωB97M-V's net reactions are 28 kJ/mol (109%) too favourable for the four in which HF replaces a borate's OH, and 6 (47%) off on average for the rest.", "smiles": "O=P(O)(O)O + [NH2][Ge]([OH])([OH])[OH] >> N + O=P(O)(O)[O][Ge]([OH])([OH])[OH]", "free_energy_at_25_C_kJ_per_mol": {"ωB97M-V": -16.1, "PBE0-D3(BJ)": -15.3, "r²SCAN-D4": -18.9, "LC-ωPBE-D3(BJ)": -14.9, "CCSD(T)": -15.1, "ωB97M-V in C-PCM": -18.8}, "energy_without_thermal_terms_by_ωB97M-V_kJ_per_mol": -26.8}, "other_saddles_or_held_points": {"about": "These are the structures' own B3LYP-D4 energies, with no thermal terms, above the reactants' complex. None is on the paths above.", "list": [{"between": ["intermediate 2", "intermediate 1"], "is_a_saddle": true, "energy_kJ_per_mol": -2.7, "changing_bonds_ang": ["O–H 1.27", "O–H 1.48", "O–H 1.04", "O–H 1.15"]}, {"between": ["the products' complex", "intermediate 2"], "is_a_saddle": true, "energy_kJ_per_mol": 51.1, "changing_bonds_ang": ["Ge–N 2.94"]}]}, "starts_in_the_search": 9114, "series": ["M(OH)₃–NH₂, in which what changes is the element M", "Ge(OH)₃–NH₂ with each etchant"], "structures_ang": {"the separate cluster": ["N 1.424 -0.916 0.317", "Ge -0.066 0.058 -0.017", "O 0.230 1.814 -0.179", "O -1.159 -0.282 1.355", "O -0.819 -0.383 -1.578", "H 1.826 -0.744 1.240", "H 2.152 -0.806 -0.391", "H -0.555 2.298 -0.485", "H -1.952 0.279 1.347", "H -1.082 -1.317 -1.610"], "the reactants' complex": ["O 0.709 -1.849 -2.910", "Ge -0.260 -1.170 -1.605", "O -1.793 -2.014 -1.665", "O -0.304 0.587 -1.720", "N 0.559 -1.592 0.092", "O 0.620 1.497 2.266", "P -0.868 1.170 1.797", "O -1.736 1.890 2.936", "O -1.146 -0.307 1.928", "O -1.143 1.783 0.449", "O -3.166 -1.451 0.544", "O 2.461 0.453 0.650", "O 2.221 1.730 -1.718", "H 1.514 -1.336 -3.093", "H -2.359 -1.807 -0.862", "H -0.659 1.043 -0.887", "H 0.774 -2.591 0.178", "H 1.428 -1.034 0.239", "H 1.334 1.131 1.663", "H -1.718 2.862 2.902", "H -0.094 -1.306 0.862", "H -3.859 -0.789 0.395", "H -2.475 -0.987 1.088", "H 3.368 0.402 0.989", "H 2.508 0.947 -0.212", "H 1.323 1.351 -1.860", "H 2.761 1.385 -2.446"], "saddle 1": ["O 1.583 -1.361 -1.273", "Ge -0.157 -1.547 -1.115", "O -1.141 -0.729 -2.330", "O -0.792 -1.528 0.531", "N -0.444 -3.390 -1.645", "O -2.051 2.120 0.875", "P -0.528 1.800 0.539", "O 0.110 3.228 0.814", "O -0.355 1.387 -0.899", "O 0.016 0.778 1.530", "O 2.521 0.229 0.708", "O 2.737 3.005 0.472", "O -3.342 -0.220 0.694", "H 1.980 -0.789 -0.558", "H -2.568 -0.821 0.633", "H -0.454 -0.716 1.023", "H -0.077 -3.570 -2.590", "H -1.445 -3.627 -1.652", "H 0.025 -4.042 -1.001", "H -1.103 0.222 -2.064", "H 3.261 3.367 1.204", "H 1.635 0.372 1.139", "H 3.069 -0.228 1.365", "H 1.111 3.223 0.707", "H 2.824 2.026 0.550", "H -2.615 1.292 0.835", "H -3.800 -0.481 1.507"], "intermediate 1": ["O 0.090 2.818 -0.003", "Ge -0.922 1.387 -0.333", "O -2.224 0.855 0.780", "O -0.709 0.477 -1.878", "N -2.301 2.659 -1.155", "O 2.607 -0.733 0.010", "P 1.769 0.186 0.978", "O 1.863 -0.523 2.377", "O 0.297 0.112 0.484", "O 2.277 1.585 1.085", "O 1.071 -2.998 2.355", "O 1.613 -0.838 -2.375", "O -0.612 -2.529 0.266", "H 0.943 2.551 0.416", "H -1.884 0.192 1.401", "H -1.192 0.844 -2.635", "H -1.908 3.209 -1.927", "H -3.125 2.166 -1.513", "H 2.244 -0.792 -0.943", "H -1.560 -2.561 0.464", "H -0.383 -1.574 0.269", "H 0.588 -3.236 3.162", "H 1.567 -1.497 2.400", "H 1.394 -1.749 -2.623", "H 0.741 -0.383 -2.251", "H -2.629 3.324 -0.448", "H 0.386 -2.952 1.639"], "saddle 2": ["O 1.255 2.348 -1.066", "Ge 0.173 1.069 -0.509", "O -0.662 1.513 0.974", "O -0.829 0.308 -1.766", "N -1.879 2.981 -1.577", "O 1.685 -2.519 -1.097", "P 1.366 -1.741 0.216", "O -0.130 -2.108 0.550", "O 1.391 -0.202 -0.116", "O 2.338 -2.065 1.290", "O 0.267 -1.799 -3.113", "O 1.500 -1.112 3.750", "O -0.882 -0.667 2.599", "H 0.779 3.090 -1.472", "H -0.789 0.744 1.588", "H -1.426 1.023 -2.073", "H -2.860 2.776 -1.369", "H -1.869 3.453 -2.485", "H 1.119 -2.269 -1.919", "H -0.510 -1.622 1.351", "H -0.068 -0.774 3.165", "H -1.587 3.679 -0.888", "H -0.209 -1.019 -2.738", "H 2.002 -0.311 3.966", "H 1.898 -1.448 2.910", "H -1.650 -0.880 3.151", "H -0.423 -2.448 -3.321"], "the products' complex": ["O -2.086 -1.973 -2.346", "Ge -1.000 -1.203 -1.181", "O 0.389 -2.244 -0.903", "O -1.958 -0.976 0.282", "N 1.286 0.346 1.875", "O 0.096 2.014 -0.063", "P 0.428 1.587 -1.471", "O -0.003 2.725 -2.517", "O 1.855 1.254 -1.774", "O -0.531 0.377 -1.891", "O -0.714 -1.496 2.682", "O -2.430 1.593 0.743", "O 2.643 -0.871 -0.338", "H -1.627 -2.279 -3.146", "H 1.230 -1.758 -0.678", "H -2.200 -0.016 0.459", "H 1.970 -0.163 1.285", "H 0.591 -0.333 2.259", "H 0.803 1.036 1.256", "H -0.896 3.080 -2.372", "H -0.396 -2.411 2.719", "H 1.769 0.829 2.637", "H -1.192 -1.425 1.821", "H -2.505 1.783 1.691", "H -1.505 1.857 0.492", "H 2.492 -0.080 -0.923", "H 3.493 -1.255 -0.599"], "intermediate 2": ["O 1.966 -0.155 -0.940", "Ge 0.283 -1.184 -0.547", "O -0.409 -0.766 -2.136", "O 1.255 -2.652 -0.259", "N -1.390 -2.217 -0.144", "O -1.642 1.297 2.077", "P -0.322 1.354 1.173", "O 0.777 1.934 2.017", "O -0.629 2.023 -0.141", "O -0.009 -0.195 0.929", "O -3.406 -0.156 0.615", "O 1.254 2.106 -2.007", "O 3.090 0.721 1.259", "H 2.456 0.103 -0.089", "H 0.147 -0.185 -2.677", "H 2.196 -2.503 -0.439", "H -1.277 -2.781 0.705", "H -1.652 -2.853 -0.903", "H -2.177 -1.566 0.024", "H 3.316 0.034 1.905", "H 1.870 2.836 -1.845", "H -4.211 -0.483 1.048", "H -2.379 0.817 1.612", "H 0.534 2.197 -1.319", "H 1.789 0.729 -1.409", "H 2.294 1.185 1.634", "H -3.723 0.361 -0.143"]}, "run_times": ["search by a learned potential (OrbMol-v2) plus a model of solvation (27 atoms): 676 s on 32 vCPUs (Intel Xeon).", "convergence of saddles, with the descents to their ends, by B3LYP-D4 in C-PCM water, in PySCF, 4 runs (27 atoms): 620 to 749 s each on 16 vCPUs (AMD EPYC).", "relaxation of the lowest candidates by B3LYP-D4 in C-PCM water, in PySCF, 5 runs (27 atoms): 58 to 684 s each on 16 vCPUs (AMD EPYC, Intel Xeon).", "vibrations by B3LYP-D4 in C-PCM water, in PySCF, 6 runs (27 atoms): 500 to 912 s each on 32 vCPUs (AMD EPYC, Intel Xeon).", "search by a learned potential (OrbMol-v2) plus a model of solvation, 3 runs (4 to 10 atoms): 14 to 231 s each on 4 vCPUs (AMD EPYC).", "relaxation of the lowest candidates by B3LYP-D4 in C-PCM water, in PySCF, 4 runs (4 to 17 atoms): 19 to 276 s each on 4 vCPUs (AMD EPYC, Intel Xeon).", "vibrations by B3LYP-D4 in C-PCM water, in PySCF, 3 runs (4 to 10 atoms): 12 to 147 s each on 4 vCPUs (AMD EPYC).", "search by a learned potential (OrbMol-v2) plus a model of solvation, 2 runs (14 to 17 atoms): 131 to 428 s each on 16 vCPUs (AMD EPYC, Intel Xeon).", "vibrations by B3LYP-D4 in C-PCM water, in PySCF, 2 runs (14 to 17 atoms): 212 to 235 s each on 16 vCPUs (AMD EPYC, Intel Xeon).", "relaxation of the lowest candidates by B3LYP-D4 in C-PCM water, in PySCF (14 atoms): 247 s on 8 vCPUs (Intel Xeon).", "def2-TZVPD single points in PySCF, in four functionals in SMD water, and in ωB97M-V also in C-PCM and a vacuum, 6 runs (27 atoms): 560 to 765 s each on 8 vCPUs (AMD EPYC, Intel Xeon).", "def2-TZVPD single points in PySCF, in four functionals in SMD water, and in ωB97M-V also in C-PCM and a vacuum, 5 runs (4 to 17 atoms): 14 to 298 s each on 4 vCPUs (AMD EPYC, Intel Xeon)."]}